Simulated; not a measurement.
{"formula": "Al2TiO5", "space_group": "Cmcm", "property": "point defect", "of": {"defect": "Si on Al's site"}, "method": {"name": "r²SCAN supercell at one k-point, searched from several starting structures in PBEsol, relaxed in VASP, given its energies by single points in our DFT code, corrected for its size, and set against HSE06's band edges", "program": "VASP 6.6.1 for the supercells' structures, with our DFT code for their energies, our DFT code for the band edges and the permittivity, and pydefect 0.10.1 for the correction", "known_error": "Twenty donors' levels were 0.15 eV from measured ones on average, but the seven deeper than 0.1 eV were 0.4 off and the worst 1.4; formation energies were 0.5 eV off for Schottky and Frenkel pairs, nearly all in halides, and a like calculation of neutral oxygen vacancies was 0.8 eV off. All those tests but the oxygen vacancies' had VASP's energies for the supercells, and not our DFT code's. The cells weren't relaxed again in our DFT code, which would usually change the energies only slightly. A capture's relaxation and emission peak are more sensitive to that."}, "notes": ["Charges from +1 to −1 were calculated, in a supercell of 96 atoms whose images lie 10.0 Å apart. There, at one mean-value k-point, away from Γ, VASP relaxed eight defect structures with PBEsol, and then, with r²SCAN, the best at each charge that the defect held. A relaxation stops, often at its first step in the second functional, once it is predicted to gain under 4 meV more in the first or 8 meV in the second, and that gain is counted. One that runs out of steps may have up to 50 meV left. The size correction (after Kumagai and Oba) uses a static permittivity of 9 to 24 by axis.", "Only the nearest neighbours are listed, so longer bonds may be left out. In such a compound of Ti, HSE06's gap may be too wide as well as too narrow, and the levels' depths err with it. The edges' error also passes into the formation energies of charged states, and of those with a shallow or localised carrier.", "The remaining notes are on the crystal's structure and ground state.", "In a wide-gap oxide of Ti, V, Nb, Ta, Mo or W, the gap in r²SCAN is typically 0 to 15% below the measured edge of absorption, by our tests."], "values": {"host_band_gap_eV": 4.75, "stable_charges": [1, 0], "further_charges_may_be_stable": true, "transition_levels": [{"charges": "+1/0", "above_valence_band_eV": 3.78, "below_conduction_band_eV": 0.97, "kind": "electron localised at the defect"}], "formation_energy_with_fermi_level_at_valence_band_top_eV": {"+1": -2.98, "0": 0.8}, "formation_energy_with_fermi_level_in_mid_gap_eV": -0.61, "growth_for_these_energies": {"favours_the_defect": "most", "chemical_potentials_from_elements_at_0_K_eV": {"Si": -1.11, "Al": -2.27}, "in_equilibrium_with": ["the phases into which the crystal would decompose, in its place", "solid Al₂O₃ from the Materials Project", "solid Ti₅O₉", "solid Al₂SiO₅ from the Materials Project"]}, "unpaired_electrons": {"+1": 0, "0": 1}, "capture_of_a_carrier": {"charge_before": 0, "captures": "hole", "zero_phonon_line_eV": 3.78, "relaxation_energy_eV": 0.86, "mean_phonon_energy_meV": 93, "huang_rhys_factor": 9.2, "classical_barrier_to_nonradiative_capture_eV": 2.5, "emission_peak_if_radiative_eV": 2.92, "emission_width_at_300_K_eV": 0.68}}, "structure": {"cell": {"a": 3.592, "b": 9.347, "c": 9.671}, "sites": [["Al", "8f", 0, 0.1405, 0.0557], ["Ti", "4c", 0, 0.8159, 0.25], ["O", "4c", 0, 0.2359, 0.25], ["O", "8f", 0, 0.0445, 0.617], ["O", "8f", 0, 0.3125, 0.5665]], "relaxed_in": "r²SCAN", "starting_structure": "a calculated one from the Materials Project"}, "ground_state": {"method": "r²SCAN", "program": "our DFT code", "energy_above_hull_meV_per_atom": 23, "magnetic_order": "none"}, "notes_on_the_results": {"notes": ["Aligned by the mean electrostatic potential, HSE06's valence-band top lies 0.76 eV below r²SCAN's, and its conduction-band bottom 0.54 eV above r²SCAN's, whose gap is 3.45 eV with the supercell's settings. Unless it is said below, a deep level stays put while those edges move, so its depth changes by that edge's shift.", "The formation energies and levels are from single points in our DFT code with r²SCAN, at the same k-point, on the structures that VASP relaxed: the perfect cell's and the defect's at a charge of +1, and also as the trapped electron distorts it. The elements' energies are our DFT code's too, as the chemical potentials are. The structures, the spins, the orbitals that decide which states count and the relaxation that follows a capture are VASP's. So are r²SCAN's own gap and band edges above, and the energy by which the perfect crystal traps a carrier, which therefore compares only roughly with the energies here.", "At the level (+1/0) the electron is localised on a single Ti (one with 6 O neighbours). Its energy is taken from the orbital that it fills, in the distorted cell with that orbital empty, since r²SCAN would spread it out, and moves with the conduction-band bottom from r²SCAN to HSE06. It isn't known whether the defect can turn negative, since no starting structure put a second electron into the first one's distortion.", "At a charge of +1, it has 6 O at 1.74 to 1.96 Å, where Al had 6 O at 1.83 to 2.08 Å. At a charge of 0 the defect has the localised electron. 86% of its orbital is on one Ti. The Ti's 6 bonds to O, of 1.81 to 2.20 Å, lengthen by between 0.01 and 0.09 Å.", "These energies put the crystal 23 meV per atom above its competing phases of other formulas, which is within the functional's error, so it is taken as level with them, which narrows the chemical potentials' range or fixes them.", "At a charge of 0 the defect can capture a hole from the valence-band top, which frees 3.78 eV. The atoms then move, by 1.0 amu^½ Å in mass-weighted distance, and give 0.86 eV to phonons, so the emission peaks at 2.92 eV. Of that relaxation, 0.32 eV is the correction for the cell's size, mostly for the ions' polarisation beyond it. The motion and its forces are only those within the cell. By the forces that set off that motion, the phonons' mean energy is 93 meV, and so the Huang–Rhys factor is 9.2. That makes the band 0.67 eV wide at half its height in the cold, and 0.68 eV at 300 K. The two states' parabolas cross 2.5 eV up, which is the classical barrier to capture without light. Any error in HSE06's gap passes into these energies. Stiff modes rule the phonons' mean energy, so the Huang–Rhys factor is a lower bound. The hole is taken from its band's edge, though by this method it first traps itself in this crystal, by 0.39 eV, which would lower the zero-phonon line by as much. In our tests in GaN, this method's emission peaks were 0.15 to 0.9 eV too low.", "By this method an electron also traps itself in the perfect crystal, by 0.53 eV, so no more than the rest of its depth binds it to the defect.", "O₂ is taken as no richer than at 1000 K and 1 bar, and all else is at 0 K. With the Fermi level less than 2.98 eV above the valence-band top its energy is below zero, so it would form until it had pushed the Fermi level back."]}, "run_times": {"this_property": ["Our DFT code, r²SCAN single point, 4 runs: from 15 s (16 atoms, 80 k-points) to 64 s (96 atoms, 1 k-point) on 4 vCPUs (Intel Xeon), summing to 3.0 min.", "Our DFT code, HSE06 single point with band energies (16 atoms, 48 k-points, bands at 3 k-points): 32 s on 16 vCPUs (AMD EPYC).", "Our DFT code, r²SCAN single point with band energies, 2 runs (16 atoms, 108 k-points): 4 s (bands at 4 k-points) and 15 s (bands at 16 k-points) on 4 vCPUs.", "Our DFT code, r²SCAN DFPT Γ-point phonons, permittivity and Born charges with their ground state (16 atoms, 80 k-points, further k-points of its own for the field's response): 14 s on 16 vCPUs (AMD EPYC).", "pydefect, finite-size charge corrections, 16 runs: 2 to 6 s each on 4 vCPUs, summing to 53 s.", "Its runs, timed or not, include those on the perfect crystal, and any on an element, but not those behind its hull of competing phases."]}}